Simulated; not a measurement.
{"formula": "BaRhIn", "space_group": "C2/m", "property": "orbital make-up of the electronic states", "method": {"name": "r²SCAN, with Löwdin's projections of the states", "program": "our DFT code", "known_error": "In our tests on 61 crystals, our DFT code and VASP agreed within 0.05 eV on a centre and 1 point on a share nine times in ten, but another choice of orbitals often changes a share by 10 to 60% of itself, and typically moves a centre by 0.1 eV, or by 0.3 for an early metal's d and 0.7 for a metal's p."}, "notes": ["Our DFT code projects the states on free atoms' orbitals, made orthogonal by Löwdin's method, and our own script averages over energy, so counts and shares are approximate.", "A shell's centre is the mean energy of the middle 80% of its filled states, over all its element's atoms, and its marks are the means around their 10% and 90% points. Its count includes its share of the bonds, so a formally empty shell has one too.", "Energies are from the Fermi level, and states are counted down to −12 eV, or −17 for Ba 5p, In 5s and In 5p. A shell may have gaps between its marks, so its centre is a mean and needn't be a level. Weight in a distant band can pull a mark far out, and the centre too.", "Densities of states are of both spins, and are converged to about 5%, except beside narrow peaks and in dips. Those at the Fermi level are averaged over about 0.1 eV, so beside a steep edge they take in its tail.", "The rest of the states lies in shells that aren't named, such as most elements' outer s, or in no orbital, as between the atoms. Most metals' empty p shells aren't projected on, so their neighbours' counts and shares take in part of that weight.", "The empty d shell of Ba is projected on for the shares, and not for the counts.", "The d shell of Ba is wide enough to take in part of the neighbours' states, so its weight at the Fermi level can be too high.", "These states are calculated without spin–orbit coupling, which would split Ba 5p and In 5p."], "structure": {"cell": {"a": 12.794, "b": 4.641, "c": 5.85, "beta": 100.31}, "sites": [["Ba", "4i", 0.1238, 0, 0.33], ["Rh", "4i", 0.2066, 0, 0.8881], ["In", "4i", 0.4017, 0, 0.1584]], "relaxed_in": "r²SCAN", "starting_structure": "a calculated one from the Alexandria database"}, "values": {"filled_shells": {"Ba 5p": {"electrons_per_atom": 5.9, "centre_eV": -13.68, "lower_mark_eV": -13.9, "upper_mark_eV": -13.4}, "Rh 4d": {"electrons_per_atom": 8.6, "centre_eV": -1.87, "lower_mark_eV": -3.1, "upper_mark_eV": -0.8}, "In 5s": {"electrons_per_atom": 1.4, "centre_eV": -5.47, "lower_mark_eV": -6.5, "upper_mark_eV": -2.2}, "In 5p": {"electrons_per_atom": 2.3, "centre_eV": -1.86, "lower_mark_eV": -5.5, "upper_mark_eV": -0.4}}, "states_at_the_fermi_level_per_eV_per_atom": 0.6, "mean_states_per_eV_per_atom_in_ranges_from_the_fermi_level": {"−1.5 to 0 eV": 1.0, "−0.3 to 0 eV": 0.5, "0 to 0.3 eV": 0.71, "0 to 1.5 eV": 0.56}, "shares_at_the_fermi_level_percent": {"In 5p": 39, "Rh 4d": 28, "Ba 5d": 20, "In 5s": 3, "the rest": 10}, "states_at_the_fermi_level_per_eV_per_atom_of_its_element": {"Ba 5d": 0.37, "Rh 4d": 0.5, "In 5s": 0.05, "In 5p": 0.71}}, "ground_state": {"method": "r²SCAN", "program": "our DFT code", "energy_above_hull_meV_per_atom": 0, "magnetic_order": "none"}, "notes_on_the_results": {"notes": ["Within 1.5 eV of the Fermi level the density of states, per eV and atom and averaged over about 0.1 eV, is highest (2.07) at the lower end of that range. Within 1.5 eV of the Fermi level it is lowest (0.37) at +0.90 eV."]}, "run_times": {"this_property": ["Our DFT code, r²SCAN single point with density of states, 2 runs (6 atoms, 384 k-points, 2,700-point k-mesh for the density of states): 32 to 46 s each on 16 vCPUs (AMD EPYC).", "Of these, the runs added for the analysis of the shells (methods run: r²SCAN) used 8.5 vCPU-minutes.", "Of these, the runs added for the analysis of the Fermi level (methods run: r²SCAN) used 12 vCPU-minutes.", "A calculation may also rest on runs that weren't added for it."]}}